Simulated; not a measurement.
{"formula": "SbBO3", "space_group": "P-1", "property": "one free layer's structure and bands, and the energy to peel it off the crystal", "method": {"name": "r²SCAN+rVV10, with HSE06 for the gap that is marked so", "program": "dft", "known_error": "In our tests its exfoliation energies lay within the wide scatter of measurements for three crystals and 35% under the one measurement for a fourth, the gaps of 11 monolayers were on average a fifth narrower than tunnelling spectra give on a substrate (which itself narrows them), and the ionisation energies of three dichalcogenides were within 0.15 eV of the usual values on a substrate, so that with the narrow gaps their affinities came out 0.4 to 0.6 eV too large, while wide-gap BN's ionisation energy was 1.5 eV too small. Those tests were all without HSE06."}, "notes": ["Here k is in the reciprocal vectors of the layer's cell.", "The layer's other figures leave out spin–orbit coupling.", "The shortest contact between the crystal's layers is O–O.", "The layer was relaxed with about 14 Å of vacuum between its images, keeping its symmetry, and wasn't tested for distortions or unstable vibrations. Its cell is converged to about 0.3% by its stress, with any steps made between relaxations in fixed cells.", "The space group and the ground state are the bulk crystal's, as are the sizes of the errors in the later notes, though their warnings about the method hold for the layer too.", "The remaining notes are on the crystal's structure and ground state.", "The gap in r²SCAN+rVV10 is typically 20 to 30% too narrow, by our tests."], "caution": "Some of these results are doubtful; see the notes after them.", "values": {"exfoliation_energy_meV_per_Å2": 22.2, "exfoliation_energy_meV_per_atom": 49, "layer_band_gap_eV": 4.04, "layer_gap_is_direct": false, "layer_least_direct_gap_eV": 4.46, "layer_valence_top_at": "k = (0.5, 0)", "layer_conduction_bottom_at": "k = (0, 0.5)", "layer_band_gap_hse06_eV": 4.85, "layer_band_gap_with_spin_orbit_eV": 4.02, "layer_ionisation_energy_eV": 6.11, "layer_electron_affinity_eV": 2.07, "layer_magnetic_order": "none", "layer_thickness_between_outermost_nuclei_Å": 3.65, "layer_strain_when_freed_percent": {"least": -0.4, "greatest": 0.3}, "layer_spacing_in_the_crystal_Å": 5.93, "shortest_contact_between_layers_Å": 3.01}, "structure": {"free_layer": {"layer_group_in_its_standard_setting": "p-1", "cell": {"a": 4.623, "b": 4.74, "gamma": 94.34}, "columns": ["element", "x", "y", "height_Å"], "atoms": [["Sb", 0.1771, 0.6795, -1.483], ["Sb", 0.8229, 0.3205, 1.483], ["B", 0.575, 0.1873, -1.205], ["B", 0.425, 0.8127, 1.205], ["O", 0.3645, 0.3267, -1.823], ["O", 0.5709, 0.8999, -1.294], ["O", 0.8041, 0.3335, -0.525], ["O", 0.1959, 0.6665, 0.525], ["O", 0.4291, 0.1002, 1.294], ["O", 0.6355, 0.6733, 1.823]], "relaxed_in": "r²SCAN+rVV10"}, "bulk_crystal": {"cell": {"a": 4.61, "b": 4.759, "c": 6.175, "alpha": 78.75, "beta": 77.83, "gamma": 85.78}, "sites": [["Sb", "2i", 0.1022, 0.2489, 0.2445], ["B", "2i", 0.4905, 0.2547, 0.788], ["O", "2i", 0.2353, 0.3738, 0.9069], ["O", "2i", 0.2718, 0.5789, 0.3206], ["O", "2i", 0.4984, 0.9716, 0.7763]], "relaxed_in": "r²SCAN+rVV10", "starting_structure": "a calculated one from the Alexandria database"}}, "ground_state": {"method": "r²SCAN+rVV10", "program": "dft", "energy_above_hull_meV_per_atom": 54, "magnetic_order": "none"}, "notes_on_the_results": {"notes": ["Where the edges lie is less sure than the gap, since other valleys may come close.", "In HSE06, by the DFT code, at the same positions and without spin–orbit coupling, the layer's gap is 4.85 eV, indirect by 0.47 eV. The crystal's gap in HSE06 is 3.96 eV.", "In the DFT code's r²SCAN+rVV10, the layer's gap is 4.02 eV with spin–orbit coupling and 4.04 eV without.", "The remaining notes are on the crystal's structure and ground state.", "Started from a learned potential's guess instead, DFT relaxes the crystal into another form, with space group P-1 and 13.53 Å³ per atom, which is 4 meV per atom lower.", "Another structure of this formula, one built by analogy with a form of BiBO₃, in space group P2_1/c, lies 20 meV per atom below the crystal."]}, "run_times": {"this_property": ["r²SCAN+rVV10 single point, 12 runs (10 atoms): from 7 s to 9 s (both of those: 5×5×5 k-mesh) on 4 vCPUs (AMD EPYC), summing to 96 s.", "r²SCAN+rVV10 relaxation in a fixed cell, 5 runs (10 atoms, 25 k-points, cell with vacuum): from 9 s (7 steps) to 10 s (8 steps) on 16 vCPUs (AMD EPYC), summing to 47 s.", "r²SCAN+rVV10 single point with band energies, 4 runs (10 atoms, cell with vacuum): from 6 s (24 k-points, bands at 50 k-points) to 12 s (25 k-points, bands at 99 k-points) on 16 vCPUs (AMD EPYC), summing to 34 s.", "HSE06 single point with band energies, 2 runs (10 atoms, bands at 4 k-points): 11 s (16 k-points, cell with vacuum) and 11 s (48 k-points) on 16 vCPUs (AMD EPYC).", "r²SCAN+rVV10+SOC single point with band energies (10 atoms, 18 k-points, bands at 14 k-points): 10 s on 16 vCPUs (AMD EPYC).", "Together these used 37 vCPU-minutes."]}}